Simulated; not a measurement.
{"formula": "Ba2Zn", "space_group": "I4/mmm", "property": "electron–phonon coupling and superconductivity", "method": {"name": "Harmonic phonons and their coupling to the electrons by linear response in r²SCAN, without spin–orbit coupling, and then the isotropic Eliashberg equations, with an assumed μ* of 0.13, the conventional value (arXiv:cond-mat/9604124), which we take at the phonons' root mean square energy", "program": "dft", "known_error": "In our tests on 39 superconductors it gave 0.3 to 5.5 times the measured transition temperature, and typically 1.3 times, on 20 its λ was typically 1.5 times the value inferred from experiment, and a few metals that hardly superconduct, or don't, got transitions of up to 12 K."}, "notes": ["The mesh of phonons stands for a supercell 12 Å wide. The electrons' smearing of 0.4 eV, with which the phonons were calculated, can hide a weak charge-density wave. For the sums over the Fermi surface, the phonons and their coupling were interpolated onto a much denser mesh.", "Our own script gets the gap at 0 K, which is Δ and not 2Δ, from the isotropic transition by Mitrović's fit, the coherence length from that gap, and the penetration depth from λ and the plasma energy, as means over directions for a crystal without defects."], "caution": "Some of these results are doubtful; see the notes after them.", "structure": {"cell": {"a": 4.111, "c": 15.045}, "sites": [["Ba", "4e", 0, 0, 0.3744], ["Zn", "2a", 0, 0, 0]], "relaxed_in": "r²SCAN+rVV10", "starting_structure": "a calculated one from the Materials Project"}, "values": {"electron_phonon_coupling_lambda": 0.49, "lambda_by_the_element_that_moves": {"Ba": 0.33, "Zn": 0.17}, "three_lowest_branches_share_of_lambda_percent": 40, "most_strongly_coupled_share_of_the_zone_that_gives_half_of_lambda_percent": 42, "superconducting_temperature_K": 0.53, "superconducting_temperature_at_other_mu_star_K": {"0.10": 0.92, "0.16": 0.26}, "superconducting_temperature_anisotropic_K": 0.72, "superconducting_temperature_by_mcmillans_formula_K": 0.59, "superconducting_temperature_by_allen_and_dynes_formula_K": 0.6, "superconducting_gap_meV": 0.08, "london_penetration_depth_nm": 68, "coherence_length_nm": 760, "sommerfeld_coefficient_with_phonon_enhancement_mJ_per_K2_per_mol_of_formula_units": 12, "states_of_both_spins_at_fermi_level_per_eV_per_atom": 1.13, "plasma_energy_eV": 3.5, "root_mean_square_fermi_speed_1e6_m_per_s": 0.43, "coupling_weighted_logarithmic_mean_phonon_energy_meV": 7.6, "coupling_weighted_root_mean_square_phonon_energy_meV": 8.6, "lambda_times_mean_square_phonon_energy_meV2": 36, "phonon_energy_below_which_half_of_lambda_lies_meV": 7.9, "highest_phonon_energy_meV": 13}, "ground_state": {"method": "r²SCAN+rVV10", "program": "dft", "energy_above_hull_meV_per_atom": 0, "magnetic_order": "none"}, "notes_on_the_results": {"notes": ["The values aren't for the structure given, but for the one to which it relaxes again in r²SCAN without dispersion forces, where its volume is 3.2% larger.", "The density of states is averaged over much less than 0.1 eV, and a mean over that range differs from it.", "The anisotropic transition temperature is from equations that let the gap vary over the Fermi surface, and follow the density of states away from the Fermi level. At a quarter of that temperature, the middle 90% of the states at the Fermi level have gaps of 0.055 to 0.143 meV, a spread of 89% of their mean. With a transition under 1 K, that spread is unsure, and isn't among the values.", "With an eighth of the points on the mesh for the Fermi surface, λ comes out within 1%, and the transition within 0.1 K. The full mesh's density of states is within 3% of the converged one. The phonons' own mesh wasn't refined. The phonons were calculated directly at none of the wavevectors that would double the primitive cell, so an instability there could be missed."]}, "run_times": {"this_property": ["r²SCAN single point (3 atoms, 64 k-points): 5 s on 4 vCPUs (AMD EPYC).", "r²SCAN relaxation (3 atoms, 400 k-points, 5 steps): 13 s on 4 vCPUs (AMD EPYC).", "r²SCAN relaxation (3 atoms, 1,728 k-points, 4 steps): 7 s on 16 vCPUs (AMD EPYC).", "r²SCAN DFPT electron–phonon coupling with its ground state, Boltzmann resistivity and Eliashberg equations (3 atoms, 243 k-points, 9-point q-mesh, 9,000-point fine k- and q-mesh): 12 min on 16 vCPUs (AMD EPYC).", "Together these used 3.1 vCPU-hours."]}}